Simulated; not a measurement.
{"formula": "NaCu2(SeO4)2(OH)2", "space_group": "C2/m", "property": "band gap", "method": {"name": "HSE06, without phonons or spin–orbit coupling", "program": "dft", "known_error": "In our tests on nine magnetic oxides of copper, HSE06's gap was always wider than the measured one, by 1.4 eV on average."}, "notes": ["The least direct gap is taken within one spin.", "HSE06's band edges were sought on its k-mesh, at points where the ground state's bands lie at or near their edges, and where its own levels pointed to a narrower gap. So a place that symmetry doesn't fix is usually taken from those bands, and is only rough.", "HSE06 can hold up moments and open a false gap in a compound of more than divalent copper that is really a metal.", "Coordinates of k are in the reciprocal axes of the conventional cell.", "The remaining notes are on the crystal's structure and ground state.", "r²SCAN can choose the wrong magnetic order, or give one to a crystal that really has none."], "caution": "The crystal's structure or ground state is in some doubt; see the notes after the results.", "values": {"band_gap_eV": 2.03, "gap_type": "indirect", "valence_top_at": "zone-boundary point k = (1, 0, −0.5)", "conduction_bottom_at": "zone-boundary point k = (0.5, 0.5, −0.5)", "least_direct_gap_eV": 2.25, "least_direct_gap_at": "near k = (0.12, 0.63, −0.37)", "sizes_of_the_largest_moments_within_atomic_spheres_μB": {"Cu": 0.76}}, "structure": {"cell": {"a": 9.378, "b": 6.237, "c": 7.801, "beta": 121.89}, "sites": [["Na", "2a", 0, 0, 0], ["Cu", "4f", 0.25, 0.25, 0.5], ["H", "4i", 0.2112, 0, 0.698], ["Se", "4i", 0.4151, 0, 0.1946], ["O", "4i", 0.1718, 0, 0.5538], ["O", "4i", 0.2759, 0, 0.9558], ["O", "4i", 0.3194, 0, 0.3201], ["O", "8j", 0.0364, 0.2813, 0.2493]], "relaxed_in": "r²SCAN", "starting_structure": "a calculated one from the Materials Project"}, "ground_state": {"method": "r²SCAN", "program": "dft", "energy_above_hull_meV_per_atom": 26, "band_gap_eV": 0.47, "magnetic_order": "ferromagnetic", "kind_of_order_is_decided_in_this_method": false}, "notes_on_the_results": {"notes": ["Both edges belong to the majority spin.", "The remaining notes are on the crystal's structure and ground state.", "The magnetic order is undecided, since an order that lay near or below parallel spins in rougher runs has no final run on this structure.", "A distortion to a lower symmetry strains the crystal by up to 1.2% and shifts atoms by up to 0.06 Å, which is averaged out in the structure that is given."]}, "run_times": {"this_property": ["HSE06 single point with band energies (17 atoms, 48 k-points, bands at 8 k-points, spin-polarised): 95 s on 16 vCPUs (Intel Xeon).", "PBEsol+U single point (17 atoms, 18 k-points, spin-polarised): 10 s on 4 vCPUs (Intel Xeon).", "PBEsol+U single point (17 atoms, 18 k-points, spin-polarised): 15 s on 16 vCPUs (Intel Xeon).", "PBEsol+U search for the lowest filling of the orbitals (17 atoms, 18 k-points, spin-polarised, light settings): 16 s on 4 vCPUs (Intel Xeon).", "HSE06 single point with band energies (17 atoms, 48 k-points, bands at 8 k-points, spin-polarised): 6.8 min on 16 vCPUs (Intel Xeon).", "Together these used 2.3 vCPU-hours."]}}